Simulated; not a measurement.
{"formula": "LiCaCd2F8", "space_group": "Pmmm", "property": "band gap", "method": {"name": "HSE06, without phonons or spin–orbit coupling", "program": "dft", "known_error": "In our tests HSE06 and r²SCAN disagreed on which magnets are half-metals, as on Co₂MnSi and Co₂FeSi, and we have no test of one spin's gap against measurement."}, "notes": ["HSE06 exaggerates a metal's splitting of the spins, and can make a half-metal of one that really has no such gap, or no moments.", "The calculation keeps the crystal's symmetry, so it could miss a gap that needs orbitals or charges to order, or atoms to pair.", "The remaining notes are on the crystal's structure and ground state.", "r²SCAN can give a metal moments that are too large, or that the real one lacks, and can choose the wrong order."], "caution": "The crystal's structure or ground state is in some doubt; see the notes after the results.", "values": {"band_gap_eV": 0.0, "gap_of_one_spin_eV": 6.73, "sizes_of_the_largest_moments_within_atomic_spheres_μB": {"F": 0.33}}, "structure": {"cell": {"a": 3.798, "b": 5.232, "c": 7.554}, "sites": [["Li", "1a", 0, 0, 0], ["Ca", "1c", 0, 0, 0.5], ["Cd", "2t", 0.5, 0.5, 0.2416], ["F", "2o", 0.5, 0.237, 0], ["F", "2p", 0.5, 0.2541, 0.5], ["F", "4u", 0, 0.2503, 0.2449]], "relaxed_in": "r²SCAN", "starting_structure": "a calculated one from the Alexandria database"}, "ground_state": {"method": "r²SCAN", "program": "dft", "energy_above_hull_meV_per_atom": 93, "band_gap_eV": 0.0, "magnetic_order": "ferromagnetic", "kind_of_order_is_decided_in_this_method": false}, "notes_on_the_results": {"notes": ["It is a half-metal in HSE06: the majority spin has a gap of 6.73 eV, with the Fermi level about 0.4 eV above the gap's lower edge.", "In r²SCAN it is a half-metal too.", "The remaining notes are on the crystal's structure and ground state.", "The magnetic order is undecided, since the lowest states are too close to rank with confidence.", "The ground state's Fermi level lies about 0.3 eV below a gap of about 5.0 eV, with 1 hole between them for every 12 atoms. The crystal's carriers and moments are those of holes in its anions' p bands. A functional without exact exchange spreads such holes too far, and so can a hybrid on the same symmetric structure. A real crystal would probably trap them, on single anions or in bonds between two, and not be a magnetic metal."]}, "run_times": {"this_property": ["HSE06 single point with band energies (12 atoms, 108 k-points, bands at 13 k-points, spin-polarised): 61 s on 16 vCPUs (Intel Xeon)."]}}